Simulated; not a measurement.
{"formula": "CaYCuTeSe2", "space_group": "Cmcm", "property": "point defect", "of": {"defect": "F on Te's site"}, "method": {"name": "r²SCAN+rVV10 supercell at one k-point, searched from several starting structures in PBEsol, corrected for its size, and set against HSE06's band edges", "program": "VASP 6.6.1, with our DFT code for the band edges and the permittivity, and pydefect 0.10.1 for the correction"}, "notes": ["Charges from +1 to −1 were calculated, in a supercell of 60 atoms whose images lie 11.1 Å apart. There, at one mean-value k-point, away from Γ, VASP relaxed eleven defect structures with PBEsol, and then, with r²SCAN+rVV10, the best at each charge that the defect held. A relaxation stops, often at its first step in the second functional, once it is predicted to gain under 4 meV more in the first or 8 meV in the second, and that gain is counted. One that runs out of steps may have up to 50 meV left. The size correction (after Kumagai and Oba) uses a static permittivity of 13.1 to 17.3 by axis.", "F₂ is taken as no richer than at 1000 K and 1 bar, and all else is at 0 K.", "Only the nearest neighbours are listed, so longer bonds may be left out.", "The remaining notes are on the crystal's structure and ground state.", "r²SCAN+rVV10 puts Cu's and Ag's filled d levels too high, so such a compound's gap is typically 0.6 to 1.1 eV too narrow, and can close."], "caution": "Some of these results are doubtful; see the notes after them.", "values": {"host_band_gap_eV": 1.47, "stable_charges": [1, -1], "further_charges_may_be_stable": true, "transition_levels": [{"charges": "+1/-1", "above_valence_band_eV": 0.91, "below_conduction_band_eV": 0.55}], "formation_energy_with_fermi_level_at_valence_band_top_eV": {"+1": 1.78, "-1": 3.61}, "formation_energy_with_fermi_level_in_mid_gap_eV": 2.51, "growth_for_these_energies": {"favours_the_defect": "most", "chemical_potentials_from_elements_at_0_K_eV": {"F": -4.73, "Te": -0.19}, "in_equilibrium_with": ["the phases into which the crystal would decompose, in its place", "elemental Cu", "solid CaTe from the Materials Project", "solid Cu₇Te₄ from OQMD", "solid CaY₂Se₄ (structure by analogy)", "solid CaSe from the Materials Project", "solid YF₃ from the Materials Project"]}}, "structure": {"cell": {"a": 4.034, "b": 13.549, "c": 11.07}, "sites": [["Ca", "4c", 0, 0.2187, 0.25], ["Y", "4a", 0, 0, 0], ["Cu", "4c", 0, 0.5242, 0.25], ["Te", "4c", 0, 0.9013, 0.25], ["Se", "8f", 0, 0.3648, 0.5766]], "relaxed_in": "r²SCAN+rVV10", "starting_structure": "a calculated one from the Open Quantum Materials Database"}, "ground_state": {"method": "r²SCAN+rVV10", "program": "our DFT code", "energy_above_hull_meV_per_atom": 41, "magnetic_order": "none"}, "notes_on_the_results": {"notes": ["Aligned by the mean electrostatic potential, HSE06's valence-band top lies 0.36 eV below r²SCAN+rVV10's, and its conduction-band bottom 0.11 eV above r²SCAN+rVV10's, whose gap is 1.00 eV with the supercell's settings. These values leave out spin–orbit coupling, which narrows the ground state's gap by 0.07 eV. Unless it is said below, a deep level stays put while those edges move, so its depth changes by that edge's shift.", "The level (+1/−1) is where those two charges cross, but the charge 0 may be stable between them, since the search for a trapped electron found only one that has at most a quarter of its orbital on any one atom, and whose depth this method can't give. Such a carrier can still be a small polaron that one atom shares with its neighbours. By r²SCAN or r²SCAN+rVV10, with the self-interaction taken out, most that we examined had over two thirds of their orbital on seven atoms. The charge of −1 may not be stable at all, since the state at a charge of 0 may lie lower.", "At a charge of +1, it has 1 Y at 2.23 Å and 2 Ca at 2.54 Å, where Te had 2 Cu at 2.62 Å, 2 Y at 3.07 Å and 2 Ca at 3.19 Å (of which 1 Y is now 4.42 Å away and 2 Cu are now 3.51 Å away), and lies 1.0 Å off the site. At a charge of −1, it has 1 Y at 2.31 Å and 2 Ca at 2.32 Å, where Te had 2 Cu at 2.62 Å, 2 Y at 3.07 Å and 2 Ca at 3.19 Å (of which 1 Y is now 4.63 Å away and 2 Cu are now 3.26 Å away), and lies 1.3 Å off the site, and 2 Cu atoms have moved 0.8 to 0.9 Å off their sites.", "These energies put the crystal 41 meV per atom above its competing phases of other formulas, so it is taken as level with them, which narrows the chemical potentials' range or fixes them.", "These further numbers aren't settled. A state at a charge of 0 isn't counted, since a carrier might trap itself more deeply. If it is counted, then by r²SCAN+rVV10's own states, at +1, 0 and −1, the metastable (+1/0) lies 0.38 eV below the conduction-band bottom. At a charge of 0 the search for a trapped electron found one that is bound by 0.46 eV, but only 16% of it lies on its leading atom. The distortion that traps the electron costs 0.57 eV, so that its light would peak at 0.44 eV."], "on_the_method": {"known_error": "Twenty donors' levels were 0.15 eV from measured ones on average, but the seven deeper than 0.1 eV were 0.4 off and the worst 1.4; formation energies were 0.5 eV off for Schottky and Frenkel pairs, nearly all in halides, and a like calculation of neutral oxygen vacancies was 0.8 eV off."}}, "run_times": {"this_property": ["Our DFT code, r²SCAN single point, 2 runs (12 atoms): 12 s (40 k-points) and 36 s (144 k-points) on 4 vCPUs (AMD EPYC).", "Our DFT code, r²SCAN single point with band energies, 2 runs (12 atoms, 40 k-points): 16 s (bands at 4 k-points) and 27 s (bands at 52 k-points) on 4 vCPUs (AMD EPYC).", "Our DFT code, HSE06 single point with band energies (12 atoms, 81 k-points, bands at 1 k-point): 2.6 min on 16 vCPUs (AMD EPYC).", "Our DFT code, r²SCAN single point with band energies (12 atoms, 96 k-points, bands at 4 k-points): 21 s on 4 vCPUs (Intel Xeon).", "Our DFT code, r²SCAN DFPT Γ-point phonons, permittivity and Born charges with their ground state (12 atoms, 96 k-points, further k-points of its own for the field's response): 2.7 min on 16 vCPUs (Intel Xeon).", "pydefect, finite-size charge corrections, 13 runs: 2 to 4 s each on 4 vCPUs (AMD EPYC), summing to 28 s.", "Its runs, timed or not, include those on the perfect crystal, and any on an element, but not those behind its hull of competing phases."]}}